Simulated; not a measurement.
{"formula": "Cs2LiScCl6", "space_group": "Fm-3m", "property": "effective masses", "method": {"name": "r²SCAN+rVV10 without spin–orbit coupling or phonons, as the bare bands' conductivity masses, averaged over each edge's carriers at 300 K", "program": "The DFT code and BoltzTraP2 26.3.1"}, "notes": ["The distance to the next band is the least at one k-point, among the states within 0.1 eV of the edge.", "Spin–orbit coupling splits a degenerate valence top, and in our tests on nine cubic crystals made the holes' density-of-states mass 1.8 times lighter.", "The remaining notes are on the crystal's structure and ground state.", "The gap of a halide in r²SCAN+rVV10 is typically 25 to 35% too narrow, by our tests."], "caution": "Some of these results are doubtful; see the notes after them.", "structure": {"cell": {"a": 10.176}, "sites": [["Cs", "8c", 0.25, 0.25, 0.25], ["Li", "4a", 0, 0, 0], ["Sc", "4b", 0.5, 0.5, 0.5], ["Cl", "24e", 0.2551, 0, 0]], "relaxed_in": "r²SCAN+rVV10", "starting_structure": "a calculated one from the Open Quantum Materials Database"}, "values": {"electron_mass_mₑ": 3.8, "electron_density_of_states_mass_mₑ": 13, "effective_density_of_conduction_states_at_300_K_per_cm3": 1.1e+21, "conduction_bottom_at": "Γ", "distance_to_the_next_conduction_band_eV": 0.0, "hole_mass_mₑ": 2.0, "hole_density_of_states_mass_mₑ": 7.7, "effective_density_of_valence_states_at_300_K_per_cm3": 5.4e+20, "valence_top_at": "Γ", "distance_to_the_next_valence_band_eV": 0.0}, "ground_state": {"method": "r²SCAN+rVV10", "program": "dft", "energy_above_hull_meV_per_atom": 0, "magnetic_order": "none"}, "notes_on_the_results": {"notes": ["Three bands meet at the conduction bottom, to within 5 meV.", "Three bands meet at the valence top, to within 5 meV."], "on_the_method": {"known_error": "We have no test on bands as narrow as its electrons', whose masses depend strongly on the functional, and whose real carriers often hop as small polarons, while in our tests the holes' masses of nine semiconductors were 13% off HSE06's."}}, "run_times": {"this_property": ["r²SCAN+rVV10 single point with band energies, 3 runs (10 atoms, 4×4×4 k-mesh): from 6 s (bands at 1 k-point) to 9 s (bands at 25 k-points) on 4 vCPUs (Intel Xeon), summing to 24 s.", "r²SCAN+rVV10 single point with band energies, 4 runs (10 atoms, 4×4×4 k-mesh): from 8 s (bands at 153 k-points) to 20 s (bands at 320 k-points) on 16 vCPUs (Intel Xeon), summing to 57 s.", "BoltzTraP2, band interpolation and Boltzmann transport (10 atoms, 9 bands, 250 irreducible k-points): 10 s on 4 vCPUs (AMD EPYC).", "Together these used 17 vCPU-minutes."]}}